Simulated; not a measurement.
{"material": "amorphous HfSrO₃ on GaN", "family": "amorphous insulators on GaN and silicon carbide", "design": {"channel": "GaN", "host": "Sr", "guest": "Hf", "share": 0.5, "nitrogen": 0}, "what": "one periodic stack of amorphous HfSrO₃ and GaN(0001), with two interfaces", "formula": "Ga120Hf21Sr21H18N120O72", "method": "Quenched from the melt with the learned potential PET-MAD, and partly relaxed in r²SCAN with the channel's inner planes held. The barriers use this stack's line-up, HSE06 edges for the channel, and dielectric-dependent PBE0 edges for the vibrating glass. The channel is two mirrored halves, whose backs are capped with hydrogen and face each other across a gap.", "check_against_measurements": {"summary": "Barriers for holes were compared with 18 photoemission values from three groups, mostly of simple oxides on GaN. A change of insulator within one group's values was 0.63 eV off, against 1.03 eV for predicting no change, but among the metal oxides alone it was hardly better than predicting no change. Barriers for electrons failed the same check (1.6 eV off, no better than no change), and oxynitrides, the interface's own dipole and the other properties are unchecked.", "properties": {"barrier for holes": {"bar": "missed, with an error in a change of 0.63 eV, where 0.5 was allowed and predicting no change gives 1.03", "least_change_taken_as_resolved": "0.65 eV"}}, "failed": {"barrier for electrons": "an error in a change of 1.63 eV, against a bar of 0.50 and 1.60 for predicting no change"}}, "known_limit": "Against 12 measured cases on GaN and SiC, ten of this method's conduction edges were within about 0.8 eV, as often high as low. MgO's was about 3 eV too low, and that of an oxide of Al and Ti 1.5 eV too high. So a change in the barrier for electrons between insulators was no better than predicting none.", "caveats": ["By our own rule, a cell is partly crystallised if its cations' strongest Bragg peak is over half a perfect crystal's. Glassy ones have 0.15 to 0.4 of it, and some lie between.", "The hybrid's gaps of these glasses can miss those of real films by about 2 eV either way. Silica's is 9.9 eV against a measured 8.9 (Afanas'ev and Stesmans, 2000), and MgO's barriers on GaN are 2.3 eV for holes and 0.1 for electrons, against a measured 1.2 and 2.8 (Supardan and colleagues, 2019)."], "against_photoemission": "This very pair wasn't compared. In the check's HfO₂ on GaN, the barrier for holes is 0.31 eV above the median of 2 series of measurements (whose values span 1.3 eV). This design may miss by another amount.", "quench_ps": 13.8, "partly_crystallised": false, "strongest_bragg_peak_of_the_cations": 0.308, "barriers_ev": {"electrons": 2.145, "holes": 0.338}, "r2scan_gap_at_one_k_point_ev": 1.798, "largest_force_left_ev_angstrom": 0.076, "structure_from_learned_potential": {"lattice_angstrom": [[9.567, 5.524, 0.0], [-9.567, 5.524, 0.0], [0.0, 0.0, 48.438]], "sites_fractional": [["Ga", 0.9997, 0.4999, 0.5818], ["Ga", 0.1666, 0.8364, 0.5786], ["Ga", 0.9993, 0.9978, 0.577], ["Ga", 0.1573, 0.3264, 0.5803], ["Ga", 0.3268, 0.6626, 0.5711], ["Ga", 0.328, 0.1684, 0.5799], ["Ga", 0.4921, 0.5102, 0.5815], ["Ga", 0.6667, 0.837, 0.5788], ["Ga", 0.4968, 0.0014, 0.5788], ["Ga", 0.6673, 0.3392, 0.5793], ["Ga", 0.8313, 0.6693, 0.5804], ["Ga", 0.8327, 0.169, 0.5794], ["N", 0.1626, 0.6674, 0.5653], ["N", 0.3334, 0.0041, 0.5657], ["N", 0.1643, 0.1665, 0.565], ["N", 0.3224, 0.4936, 0.5652], ["N", 0.4962, 0.8328, 0.5664], ["N", 0.4968, 0.3399, 0.5682], ["N", 0.6645, 0.6691, 0.5663], ["N", 0.8324, 0.0026, 0.5655], ["N", 0.6628, 0.1677, 0.5661], ["N", 0.8354, 0.5044, 0.567], ["N", 0.9984, 0.8299, 0.5652], ["N", 0.9976, 0.3354, 0.5661], ["Ga", 0.1635, 0.6662, 0.5248], ["Ga", 0.3333, 0.0009, 0.5256], ["Ga", 0.1668, 0.1669, 0.5253], ["Ga", 0.3322, 0.4965, 0.5248], ["Ga", 0.5016, 0.8352, 0.5248], ["Ga", 0.4995, 0.3341, 0.5267], ["Ga", 0.6667, 0.6665, 0.5261], ["Ga", 0.8337, 0.001, 0.5254], ["Ga", 0.6668, 0.1674, 0.5258], ["Ga", 0.8342, 0.501, 0.5264], ["Ga", 0.9992, 0.8322, 0.5254], ["Ga", 0.0001, 0.3339, 0.5261], ["N", 0.0, 0.5, 0.5124], ["N", 0.1667, 0.8333, 0.5124], ["N", 0.0, 0.0, 0.5124], ["N", 0.1667, 0.3333, 0.5124], ["N", 0.3333, 0.6667, 0.5124], ["N", 0.3333, 0.1667, 0.5124], ["N", 0.5, 0.5, 0.5124], ["N", 0.6667, 0.8333, 0.5124], ["N", 0.5, 0.0, 0.5124], ["N", 0.6667, 0.3333, 0.5124], ["N", 0.8333, 0.6667, 0.5124], ["N", 0.8333, 0.1667, 0.5124], ["Ga", 0.0, 0.5, 0.472], ["Ga", 0.1667, 0.8333, 0.472], ["Ga", 0.0, 0.0, 0.472], ["Ga", 0.1667, 0.3333, 0.472], ["Ga", 0.3333, 0.6667, 0.472], ["Ga", 0.3333, 0.1667, 0.472], ["Ga", 0.5, 0.5, 0.472], ["Ga", 0.6667, 0.8333, 0.472], ["Ga", 0.5, 0.0, 0.472], ["Ga", 0.6667, 0.3333, 0.472], ["Ga", 0.8333, 0.6667, 0.472], ["Ga", 0.8333, 0.1667, 0.472], ["N", 0.1667, 0.6667, 0.4588], ["N", 0.3333, 1.0, 0.4588], ["N", 0.1667, 0.1667, 0.4588], ["N", 0.3333, 0.5, 0.4588], ["N", 0.5, 0.8333, 0.4588], ["N", 0.5, 0.3333, 0.4588], ["N", 0.6667, 0.6667, 0.4588], ["N", 0.8333, 1.0, 0.4588], ["N", 0.6667, 0.1667, 0.4588], ["N", 0.8333, 0.5, 0.4588], ["N", 0.0, 0.8333, 0.4588], ["N", 1.0, 0.3333, 0.4588], ["Ga", 0.1667, 0.6667, 0.4184], ["Ga", 0.3333, 1.0, 0.4184], ["Ga", 0.1667, 0.1667, 0.4184], ["Ga", 0.3333, 0.5, 0.4184], ["Ga", 0.5, 0.8333, 0.4184], ["Ga", 0.5, 0.3333, 0.4184], ["Ga", 0.6667, 0.6667, 0.4184], ["Ga", 0.8333, 1.0, 0.4184], ["Ga", 0.6667, 0.1667, 0.4184], ["Ga", 0.8333, 0.5, 0.4184], ["Ga", 0.0, 0.8333, 0.4184], ["Ga", 1.0, 0.3333, 0.4184], ["N", 0.0, 0.5, 0.4052], ["N", 0.1667, 0.8333, 0.4052], ["N", 0.0, 0.0, 0.4052], ["N", 0.1667, 0.3333, 0.4052], ["N", 0.3333, 0.6667, 0.4052], ["N", 0.3333, 0.1667, 0.4052], ["N", 0.5, 0.5, 0.4052], ["N", 0.6667, 0.8333, 0.4052], ["N", 0.5, 0.0, 0.4052], ["N", 0.6667, 0.3333, 0.4052], ["N", 0.8333, 0.6667, 0.4052], ["N", 0.8333, 0.1667, 0.4052], ["Ga", 0.0, 0.5, 0.3648], ["Ga", 0.1667, 0.8333, 0.3648], ["Ga", 0.0, 0.0, 0.3648], ["Ga", 0.1667, 0.3333, 0.3648], ["Ga", 0.3333, 0.6667, 0.3648], ["Ga", 0.3333, 0.1667, 0.3648], ["Ga", 0.5, 0.5, 0.3648], ["Ga", 0.6667, 0.8333, 0.3648], ["Ga", 0.5, 0.0, 0.3648], ["Ga", 0.6667, 0.3333, 0.3648], ["Ga", 0.8333, 0.6667, 0.3648], ["Ga", 0.8333, 0.1667, 0.3648], ["N", 0.1667, 0.6667, 0.3516], ["N", 0.3333, 1.0, 0.3516], ["N", 0.1667, 0.1667, 0.3516], ["N", 0.3333, 0.5, 0.3516], ["N", 0.5, 0.8333, 0.3516], ["N", 0.5, 0.3333, 0.3516], ["N", 0.6667, 0.6667, 0.3516], ["N", 0.8333, 1.0, 0.3516], ["N", 0.6667, 0.1667, 0.3516], ["N", 0.8333, 0.5, 0.3516], ["N", 0.0, 0.8333, 0.3516], ["N", 1.0, 0.3333, 0.3516], ["H", 0.3333, 1.0, 0.3305], ["H", 0.1667, 0.1667, 0.3305], ["H", 0.3333, 0.5, 0.3305], ["H", 0.5, 0.8333, 0.3305], ["H", 0.6667, 0.6667, 0.3305], ["H", 0.6667, 0.1667, 0.3305], ["H", 0.8333, 0.5, 0.3305], ["H", 0.0, 0.8333, 0.3305], ["H", 1.0, 0.3333, 0.3305], ["Ga", 0.9957, 0.4997, 0.9993], ["Ga", 0.1671, 0.8273, 0.9976], ["Ga", 0.0019, 0.0012, 0.997], ["Ga", 0.1675, 0.3331, 0.007], ["Ga", 0.3395, 0.6719, 0.9975], ["Ga", 0.3341, 0.1638, 0.9984], ["Ga", 0.499, 0.4965, 0.9991], ["Ga", 0.6779, 0.8345, 0.9959], ["Ga", 0.5013, 0.9979, 0.0081], ["Ga", 0.6601, 0.33, 0.0016], ["Ga", 0.8296, 0.6642, 0.0087], ["Ga", 0.8312, 0.167, 0.9984], ["N", 0.1674, 0.6623, 0.0125], ["N", 0.3309, 0.9953, 0.0133], ["N", 0.1688, 0.1655, 0.013], ["N", 0.3349, 0.5025, 0.0128], ["N", 0.5092, 0.8337, 0.0129], ["N", 0.4953, 0.3307, 0.0142], ["N", 0.662, 0.6641, 0.0139], ["N", 0.8373, 0.0037, 0.0121], ["N", 0.6672, 0.167, 0.0145], ["N", 0.8293, 0.496, 0.0147], ["N", 0.0007, 0.8322, 0.0127], ["N", 0.9989, 0.3334, 0.0129], ["Ga", 0.1672, 0.6663, 0.0527], ["Ga", 0.3312, 0.9995, 0.0541], ["Ga", 0.1669, 0.1647, 0.0538], ["Ga", 0.3353, 0.5023, 0.0538], ["Ga", 0.5015, 0.8311, 0.0538], ["Ga", 0.4989, 0.3331, 0.0537], ["Ga", 0.6638, 0.6667, 0.0543], ["Ga", 0.8337, 0.0001, 0.0523], ["Ga", 0.6686, 0.168, 0.0548], ["Ga", 0.8332, 0.4981, 0.055], ["Ga", 0.0026, 0.8358, 0.0538], ["Ga", 0.9983, 0.3333, 0.054], ["N", 0.0, 0.5, 0.0668], ["N", 0.1667, 0.8333, 0.0668], ["N", 0.0, 0.0, 0.0668], ["N", 0.1667, 0.3333, 0.0668], ["N", 0.3333, 0.6667, 0.0668], ["N", 0.3333, 0.1667, 0.0668], ["N", 0.5, 0.5, 0.0668], ["N", 0.6667, 0.8333, 0.0668], ["N", 0.5, 0.0, 0.0668], ["N", 0.6667, 0.3333, 0.0668], ["N", 0.8333, 0.6667, 0.0668], ["N", 0.8333, 0.1667, 0.0668], ["Ga", 0.0, 0.5, 0.1072], ["Ga", 0.1667, 0.8333, 0.1072], ["Ga", 0.0, 0.0, 0.1072], ["Ga", 0.1667, 0.3333, 0.1072], ["Ga", 0.3333, 0.6667, 0.1072], ["Ga", 0.3333, 0.1667, 0.1072], ["Ga", 0.5, 0.5, 0.1072], ["Ga", 0.6667, 0.8333, 0.1072], ["Ga", 0.5, 0.0, 0.1072], ["Ga", 0.6667, 0.3333, 0.1072], ["Ga", 0.8333, 0.6667, 0.1072], ["Ga", 0.8333, 0.1667, 0.1072], ["N", 0.1667, 0.6667, 0.1205], ["N", 0.3333, 1.0, 0.1205], ["N", 0.1667, 0.1667, 0.1205], ["N", 0.3333, 0.5, 0.1205], ["N", 0.5, 0.8333, 0.1205], ["N", 0.5, 0.3333, 0.1205], ["N", 0.6667, 0.6667, 0.1205], ["N", 0.8333, 1.0, 0.1205], ["N", 0.6667, 0.1667, 0.1205], ["N", 0.8333, 0.5, 0.1205], ["N", 0.0, 0.8333, 0.1205], ["N", 1.0, 0.3333, 0.1205], ["Ga", 0.1667, 0.6667, 0.1609], ["Ga", 0.3333, 1.0, 0.1609], ["Ga", 0.1667, 0.1667, 0.1609], ["Ga", 0.3333, 0.5, 0.1609], ["Ga", 0.5, 0.8333, 0.1609], ["Ga", 0.5, 0.3333, 0.1609], ["Ga", 0.6667, 0.6667, 0.1609], ["Ga", 0.8333, 1.0, 0.1609], ["Ga", 0.6667, 0.1667, 0.1609], ["Ga", 0.8333, 0.5, 0.1609], ["Ga", 0.0, 0.8333, 0.1609], ["Ga", 1.0, 0.3333, 0.1609], ["N", 0.0, 0.5, 0.1741], ["N", 0.1667, 0.8333, 0.1741], ["N", 0.0, 0.0, 0.1741], ["N", 0.1667, 0.3333, 0.1741], ["N", 0.3333, 0.6667, 0.1741], ["N", 0.3333, 0.1667, 0.1741], ["N", 0.5, 0.5, 0.1741], ["N", 0.6667, 0.8333, 0.1741], ["N", 0.5, 0.0, 0.1741], ["N", 0.6667, 0.3333, 0.1741], ["N", 0.8333, 0.6667, 0.1741], ["N", 0.8333, 0.1667, 0.1741], ["Ga", 0.0, 0.5, 0.2145], ["Ga", 0.1667, 0.8333, 0.2145], ["Ga", 0.0, 0.0, 0.2145], ["Ga", 0.1667, 0.3333, 0.2145], ["Ga", 0.3333, 0.6667, 0.2145], ["Ga", 0.3333, 0.1667, 0.2145], ["Ga", 0.5, 0.5, 0.2145], ["Ga", 0.6667, 0.8333, 0.2145], ["Ga", 0.5, 0.0, 0.2145], ["Ga", 0.6667, 0.3333, 0.2145], ["Ga", 0.8333, 0.6667, 0.2145], ["Ga", 0.8333, 0.1667, 0.2145], ["N", 0.1667, 0.6667, 0.2277], ["N", 0.3333, 1.0, 0.2277], ["N", 0.1667, 0.1667, 0.2277], ["N", 0.3333, 0.5, 0.2277], ["N", 0.5, 0.8333, 0.2277], ["N", 0.5, 0.3333, 0.2277], ["N", 0.6667, 0.6667, 0.2277], ["N", 0.8333, 1.0, 0.2277], ["N", 0.6667, 0.1667, 0.2277], ["N", 0.8333, 0.5, 0.2277], ["N", 0.0, 0.8333, 0.2277], ["N", 1.0, 0.3333, 0.2277], ["H", 0.3333, 1.0, 0.2487], ["H", 0.1667, 0.1667, 0.2487], ["H", 0.3333, 0.5, 0.2487], ["H", 0.5, 0.8333, 0.2487], ["H", 0.6667, 0.6667, 0.2487], ["H", 0.6667, 0.1667, 0.2487], ["H", 0.8333, 0.5, 0.2487], ["H", 0.0, 0.8333, 0.2487], ["H", 1.0, 0.3333, 0.2487], ["Hf", 0.677, 0.5663, 0.8135], ["O", 0.6702, 0.8623, 0.6167], ["O", 0.8552, 0.2145, 0.8514], ["O", 0.1935, 0.8408, 0.6158], ["O", 0.4898, 0.423, 0.7894], ["Hf", 0.664, 0.1794, 0.6365], ["Hf", 0.8001, 0.3397, 0.9371], ["O", 0.42, 0.1674, 0.9075], ["O", 0.5816, 0.05, 0.8391], ["O", 0.7183, 0.3476, 0.8641], ["O", 0.3899, 0.1706, 0.8517], ["O", 0.9421, 0.8111, 0.8952], ["Sr", 0.9468, 0.6232, 0.867], ["O", 0.7107, 0.2919, 0.7486], ["O", 0.8989, 0.1746, 0.7337], ["Sr", 0.9061, 0.0794, 0.9314], ["Sr", 0.4618, 0.2165, 0.7584], ["O", 0.2309, 0.3352, 0.8206], ["O", 0.5238, 0.4404, 0.8447], ["O", 0.703, 0.7197, 0.667], ["O", 0.7797, 0.1928, 0.9061], ["O", 0.4698, 0.5542, 0.6166], ["Sr", 0.5333, 0.6771, 0.9292], ["Sr", 0.7153, 0.3441, 0.7016], ["O", 0.739, 0.9619, 0.7825], ["Hf", 0.3275, 0.9938, 0.6412], ["O", 0.524, 0.4028, 0.6927], ["Sr", 0.1352, 0.3105, 0.7206], ["O", 0.3573, 0.1583, 0.9617], ["O", 0.6823, 0.3466, 0.6176], ["O", 0.8245, 0.6826, 0.6191], ["Hf", 0.4899, 0.3265, 0.9386], ["Sr", 0.3623, 0.5601, 0.7896], ["Hf", 0.1287, 0.1317, 0.6411], ["O", 0.7868, 0.6526, 0.7771], ["Hf", 0.8499, 0.8682, 0.8666], ["O", 0.9513, 0.4884, 0.9629], ["Sr", 0.9737, 0.1435, 0.8183], ["O", 0.3442, 0.6347, 0.899], ["O", 0.7481, 0.9196, 0.8963], ["Hf", 0.7288, 0.2715, 0.8261], ["O", 0.498, 0.9998, 0.6184], ["Hf", 0.3588, 0.2128, 0.6899], ["O", 0.9409, 0.4754, 0.9091], ["O", 0.5511, 0.2186, 0.8063], ["Hf", 0.967, 0.3529, 0.8817], ["O", 0.2941, 0.1402, 0.6177], ["O", 0.4169, 0.7233, 0.8379], ["Hf", 0.7487, 0.1333, 0.7587], ["Hf", 0.4344, 0.9269, 0.7068], ["Hf", 0.3126, 0.7528, 0.8723], ["O", 0.1061, 0.504, 0.7464], ["Hf", 0.1446, 0.6109, 0.7126], ["O", 0.2188, 0.2703, 0.673], ["Sr", 0.1968, 0.9991, 0.8799], ["O", 0.9967, 0.9711, 0.6144], ["O", 0.4634, 0.4263, 0.9034], ["O", 0.4491, 0.9128, 0.7939], ["O", 0.0322, 0.5171, 0.6187], ["O", 0.1653, 0.8123, 0.9608], ["Hf", 0.7168, 0.7792, 0.7633], ["O", 0.8426, 0.2538, 0.7944], ["Hf", 0.6817, 0.038, 0.8764], ["Sr", 0.7748, 0.9903, 0.6992], ["Sr", 0.0166, 0.6797, 0.6459], ["O", 0.7717, 0.2156, 0.6706], ["Sr", 0.378, 0.9621, 0.9338], ["O", 0.0276, 0.0051, 0.9607], ["Sr", 0.0143, 0.3491, 0.6501], ["O", 0.4913, 0.1767, 0.6578], ["O", 0.9369, 0.0248, 0.6616], ["O", 0.7956, 0.6982, 0.8435], ["Sr", 0.9479, 0.7777, 0.9426], ["O", 0.488, 0.9266, 0.8897], ["O", 0.4953, 0.4821, 0.9618], ["O", 0.1989, 0.022, 0.6684], ["O", 0.3138, 0.8521, 0.6683], ["O", 0.2529, 0.1773, 0.7256], ["O", 0.3728, 0.6988, 0.9613], ["Sr", 0.5973, 0.4816, 0.6431], ["O", 0.7362, 0.9405, 0.8439], ["Sr", 0.8978, 0.4919, 0.7712], ["O", 0.8228, 0.1817, 0.6166], ["Sr", 0.085, 0.9265, 0.7197], ["O", 0.8169, 0.1895, 0.9617], ["Hf", 0.3895, 0.0131, 0.8197], ["O", 0.2874, 0.0939, 0.7974], ["O", 0.6442, 0.3175, 0.9643], ["Sr", 0.165, 0.6078, 0.9333], ["O", 0.9699, 0.5583, 0.6922], ["O", 0.2521, 0.8672, 0.845], ["O", 0.8498, 0.865, 0.732], ["O", 0.5961, 0.9953, 0.7336], ["O", 0.0808, 0.2911, 0.8992], ["Hf", 0.5382, 0.3236, 0.8788], ["Hf", 0.8138, 0.8494, 0.6376], ["O", 0.2449, 0.8116, 0.7248], ["Sr", 0.2996, 0.4447, 0.8708], ["O", 0.2465, 0.539, 0.6924], ["Hf", 0.375, 0.2814, 0.8183], ["O", 0.6695, 0.3906, 0.916], ["O", 0.6054, 0.7071, 0.8036], ["O", 0.5345, 0.8446, 0.686], ["O", 0.0223, 0.0212, 0.8534], ["O", 0.5304, 0.6642, 0.7483], ["O", 0.2004, 0.7928, 0.9005], ["O", 0.4498, 0.1134, 0.7106], ["Hf", 0.5794, 0.8707, 0.8164], ["O", 0.8023, 0.4765, 0.8157], ["Sr", 0.4452, 0.7487, 0.6414], ["Sr", 0.5079, 0.6165, 0.7015], ["O", 0.1136, 0.5305, 0.8631], ["O", 0.1334, 0.2826, 0.6172], ["O", 0.724, 0.8225, 0.9609]]}, "structure_after_r2scan": {"lattice_angstrom": [[9.567, 5.524, 0.0], [-9.567, 5.524, 0.0], [0.0, 0.0, 48.438]], "sites_fractional": [["Ga", 0.0016, 0.5, 0.5819], ["Ga", 0.1688, 0.8363, 0.5788], ["Ga", 0.0014, 0.9977, 0.5771], ["Ga", 0.1592, 0.3257, 0.5803], ["Ga", 0.3283, 0.6622, 0.5716], ["Ga", 0.3298, 0.1675, 0.5798], ["Ga", 0.494, 0.5092, 0.5815], ["Ga", 0.668, 0.8359, 0.579], ["Ga", 0.4993, 0.0015, 0.5789], ["Ga", 0.6695, 0.3385, 0.5792], ["Ga", 0.834, 0.6692, 0.5803], ["Ga", 0.8346, 0.1685, 0.5794], ["N", 0.1645, 0.6675, 0.5653], ["N", 0.3356, 0.0037, 0.5657], ["N", 0.1662, 0.1661, 0.565], ["N", 0.3244, 0.4936, 0.5653], ["N", 0.4981, 0.8327, 0.5663], ["N", 0.4988, 0.3391, 0.5681], ["N", 0.6665, 0.6687, 0.5663], ["N", 0.8339, 0.0017, 0.5656], ["N", 0.665, 0.1677, 0.566], ["N", 0.8369, 0.504, 0.5668], ["N", 0.0008, 0.8301, 0.5651], ["N", 0.9996, 0.3353, 0.5661], ["Ga", 0.1637, 0.6663, 0.525], ["Ga", 0.3336, 0.001, 0.5258], ["Ga", 0.1669, 0.1669, 0.5254], ["Ga", 0.3321, 0.4965, 0.525], ["Ga", 0.5017, 0.8352, 0.525], ["Ga", 0.4998, 0.3342, 0.5269], ["Ga", 0.6671, 0.6665, 0.5262], ["Ga", 0.8339, 0.001, 0.5256], ["Ga", 0.667, 0.1674, 0.5259], ["Ga", 0.8345, 0.5011, 0.5264], ["Ga", 0.9995, 0.8322, 0.5255], ["Ga", 0.0003, 0.3341, 0.5263], ["N", 0.0, 0.5, 0.5124], ["N", 0.1667, 0.8333, 0.5124], ["N", 0.0, 0.0, 0.5124], ["N", 0.1667, 0.3333, 0.5124], ["N", 0.3333, 0.6667, 0.5124], ["N", 0.3333, 0.1667, 0.5124], ["N", 0.5, 0.5, 0.5124], ["N", 0.6667, 0.8333, 0.5124], ["N", 0.5, 0.0, 0.5124], ["N", 0.6667, 0.3333, 0.5124], ["N", 0.8333, 0.6667, 0.5124], ["N", 0.8333, 0.1667, 0.5124], ["Ga", 0.0, 0.5, 0.472], ["Ga", 0.1667, 0.8333, 0.472], ["Ga", 0.0, 0.0, 0.472], ["Ga", 0.1667, 0.3333, 0.472], ["Ga", 0.3333, 0.6667, 0.472], ["Ga", 0.3333, 0.1667, 0.472], ["Ga", 0.5, 0.5, 0.472], ["Ga", 0.6667, 0.8333, 0.472], ["Ga", 0.5, 0.0, 0.472], ["Ga", 0.6667, 0.3333, 0.472], ["Ga", 0.8333, 0.6667, 0.472], ["Ga", 0.8333, 0.1667, 0.472], ["N", 0.1667, 0.6667, 0.4588], ["N", 0.3333, 1.0, 0.4588], ["N", 0.1667, 0.1667, 0.4588], ["N", 0.3333, 0.5, 0.4588], ["N", 0.5, 0.8333, 0.4588], ["N", 0.5, 0.3333, 0.4588], ["N", 0.6667, 0.6667, 0.4588], ["N", 0.8333, 1.0, 0.4588], ["N", 0.6667, 0.1667, 0.4588], ["N", 0.8333, 0.5, 0.4588], ["N", 0.0, 0.8333, 0.4588], ["N", 1.0, 0.3333, 0.4588], ["Ga", 0.1667, 0.6667, 0.4184], ["Ga", 0.3333, 1.0, 0.4184], ["Ga", 0.1667, 0.1667, 0.4184], ["Ga", 0.3333, 0.5, 0.4184], ["Ga", 0.5, 0.8333, 0.4184], ["Ga", 0.5, 0.3333, 0.4184], ["Ga", 0.6667, 0.6667, 0.4184], ["Ga", 0.8333, 1.0, 0.4184], ["Ga", 0.6667, 0.1667, 0.4184], ["Ga", 0.8333, 0.5, 0.4184], ["Ga", 0.0, 0.8333, 0.4184], ["Ga", 1.0, 0.3333, 0.4184], ["N", 0.0, 0.5, 0.4052], ["N", 0.1667, 0.8333, 0.4052], ["N", 0.0, 0.0, 0.4052], ["N", 0.1667, 0.3333, 0.4052], ["N", 0.3333, 0.6667, 0.4052], ["N", 0.3333, 0.1667, 0.4052], ["N", 0.5, 0.5, 0.4052], ["N", 0.6667, 0.8333, 0.4052], ["N", 0.5, 0.0, 0.4052], ["N", 0.6667, 0.3333, 0.4052], ["N", 0.8333, 0.6667, 0.4052], ["N", 0.8333, 0.1667, 0.4052], ["Ga", 0.0, 0.5, 0.3648], ["Ga", 0.1667, 0.8333, 0.3648], ["Ga", 0.0, 0.0, 0.3648], ["Ga", 0.1667, 0.3333, 0.3648], ["Ga", 0.3333, 0.6667, 0.3648], ["Ga", 0.3333, 0.1667, 0.3648], ["Ga", 0.5, 0.5, 0.3648], ["Ga", 0.6667, 0.8333, 0.3648], ["Ga", 0.5, 0.0, 0.3648], ["Ga", 0.6667, 0.3333, 0.3648], ["Ga", 0.8333, 0.6667, 0.3648], ["Ga", 0.8333, 0.1667, 0.3648], ["N", 0.1667, 0.6667, 0.3516], ["N", 0.3333, 1.0, 0.3516], ["N", 0.1667, 0.1667, 0.3516], ["N", 0.3333, 0.5, 0.3516], ["N", 0.5, 0.8333, 0.3516], ["N", 0.5, 0.3333, 0.3516], ["N", 0.6667, 0.6667, 0.3516], ["N", 0.8333, 1.0, 0.3516], ["N", 0.6667, 0.1667, 0.3516], ["N", 0.8333, 0.5, 0.3516], ["N", 0.0, 0.8333, 0.3516], ["N", 1.0, 0.3333, 0.3516], ["H", 0.3333, 1.0, 0.3305], ["H", 0.1667, 0.1667, 0.3305], ["H", 0.3333, 0.5, 0.3305], ["H", 0.5, 0.8333, 0.3305], ["H", 0.6667, 0.6667, 0.3305], ["H", 0.6667, 0.1667, 0.3305], ["H", 0.8333, 0.5, 0.3305], ["H", 0.0, 0.8333, 0.3305], ["H", 1.0, 0.3333, 0.3305], ["Ga", 0.9972, 0.5006, 0.999], ["Ga", 0.1675, 0.8282, 0.9974], ["Ga", 0.0026, 0.0037, 0.9969], ["Ga", 0.1682, 0.3336, 0.0067], ["Ga", 0.3417, 0.6747, 0.9971], ["Ga", 0.336, 0.1648, 0.9981], ["Ga", 0.4981, 0.4956, 0.9988], ["Ga", 0.6797, 0.8319, 0.9963], ["Ga", 0.5021, 0.9987, 0.0075], ["Ga", 0.6619, 0.3321, 0.0009], ["Ga", 0.8289, 0.6655, 0.0077], ["Ga", 0.8322, 0.1678, 0.9977], ["N", 0.1686, 0.6636, 0.0125], ["N", 0.3317, 0.9958, 0.0133], ["N", 0.1709, 0.1669, 0.0131], ["N", 0.335, 0.5036, 0.0126], ["N", 0.5117, 0.8356, 0.0129], ["N", 0.4969, 0.3313, 0.0141], ["N", 0.6604, 0.6615, 0.0144], ["N", 0.8371, 0.0043, 0.012], ["N", 0.6684, 0.1684, 0.0139], ["N", 0.831, 0.4983, 0.0143], ["N", 0.0008, 0.8335, 0.0124], ["N", 0.9996, 0.3336, 0.0129], ["Ga", 0.1673, 0.6664, 0.0524], ["Ga", 0.3313, 0.9995, 0.0538], ["Ga", 0.1672, 0.1649, 0.0536], ["Ga", 0.3353, 0.5024, 0.0534], ["Ga", 0.5019, 0.8315, 0.0535], ["Ga", 0.4991, 0.3332, 0.0534], ["Ga", 0.6639, 0.6663, 0.0542], ["Ga", 0.8336, 0.0004, 0.0521], ["Ga", 0.6687, 0.1682, 0.0542], ["Ga", 0.8332, 0.4985, 0.0544], ["Ga", 0.0023, 0.8356, 0.0533], ["Ga", 0.9983, 0.3333, 0.0537], ["N", 0.0, 0.5, 0.0668], ["N", 0.1667, 0.8333, 0.0668], ["N", 0.0, 0.0, 0.0668], ["N", 0.1667, 0.3333, 0.0668], ["N", 0.3333, 0.6667, 0.0668], ["N", 0.3333, 0.1667, 0.0668], ["N", 0.5, 0.5, 0.0668], ["N", 0.6667, 0.8333, 0.0668], ["N", 0.5, 0.0, 0.0668], ["N", 0.6667, 0.3333, 0.0668], ["N", 0.8333, 0.6667, 0.0668], ["N", 0.8333, 0.1667, 0.0668], ["Ga", 0.0, 0.5, 0.1072], ["Ga", 0.1667, 0.8333, 0.1072], ["Ga", 0.0, 0.0, 0.1072], ["Ga", 0.1667, 0.3333, 0.1072], ["Ga", 0.3333, 0.6667, 0.1072], ["Ga", 0.3333, 0.1667, 0.1072], ["Ga", 0.5, 0.5, 0.1072], ["Ga", 0.6667, 0.8333, 0.1072], ["Ga", 0.5, 0.0, 0.1072], ["Ga", 0.6667, 0.3333, 0.1072], ["Ga", 0.8333, 0.6667, 0.1072], ["Ga", 0.8333, 0.1667, 0.1072], ["N", 0.1667, 0.6667, 0.1205], ["N", 0.3333, 1.0, 0.1205], ["N", 0.1667, 0.1667, 0.1205], ["N", 0.3333, 0.5, 0.1205], ["N", 0.5, 0.8333, 0.1205], ["N", 0.5, 0.3333, 0.1205], ["N", 0.6667, 0.6667, 0.1205], ["N", 0.8333, 1.0, 0.1205], ["N", 0.6667, 0.1667, 0.1205], ["N", 0.8333, 0.5, 0.1205], ["N", 0.0, 0.8333, 0.1205], ["N", 1.0, 0.3333, 0.1205], ["Ga", 0.1667, 0.6667, 0.1609], ["Ga", 0.3333, 1.0, 0.1609], ["Ga", 0.1667, 0.1667, 0.1609], ["Ga", 0.3333, 0.5, 0.1609], ["Ga", 0.5, 0.8333, 0.1609], ["Ga", 0.5, 0.3333, 0.1609], ["Ga", 0.6667, 0.6667, 0.1609], ["Ga", 0.8333, 1.0, 0.1609], ["Ga", 0.6667, 0.1667, 0.1609], ["Ga", 0.8333, 0.5, 0.1609], ["Ga", 0.0, 0.8333, 0.1609], ["Ga", 1.0, 0.3333, 0.1609], ["N", 0.0, 0.5, 0.1741], ["N", 0.1667, 0.8333, 0.1741], ["N", 0.0, 0.0, 0.1741], ["N", 0.1667, 0.3333, 0.1741], ["N", 0.3333, 0.6667, 0.1741], ["N", 0.3333, 0.1667, 0.1741], ["N", 0.5, 0.5, 0.1741], ["N", 0.6667, 0.8333, 0.1741], ["N", 0.5, 0.0, 0.1741], ["N", 0.6667, 0.3333, 0.1741], ["N", 0.8333, 0.6667, 0.1741], ["N", 0.8333, 0.1667, 0.1741], ["Ga", 0.0, 0.5, 0.2145], ["Ga", 0.1667, 0.8333, 0.2145], ["Ga", 0.0, 0.0, 0.2145], ["Ga", 0.1667, 0.3333, 0.2145], ["Ga", 0.3333, 0.6667, 0.2145], ["Ga", 0.3333, 0.1667, 0.2145], ["Ga", 0.5, 0.5, 0.2145], ["Ga", 0.6667, 0.8333, 0.2145], ["Ga", 0.5, 0.0, 0.2145], ["Ga", 0.6667, 0.3333, 0.2145], ["Ga", 0.8333, 0.6667, 0.2145], ["Ga", 0.8333, 0.1667, 0.2145], ["N", 0.1667, 0.6667, 0.2277], ["N", 0.3333, 1.0, 0.2277], ["N", 0.1667, 0.1667, 0.2277], ["N", 0.3333, 0.5, 0.2277], ["N", 0.5, 0.8333, 0.2277], ["N", 0.5, 0.3333, 0.2277], ["N", 0.6667, 0.6667, 0.2277], ["N", 0.8333, 1.0, 0.2277], ["N", 0.6667, 0.1667, 0.2277], ["N", 0.8333, 0.5, 0.2277], ["N", 0.0, 0.8333, 0.2277], ["N", 1.0, 0.3333, 0.2277], ["H", 0.3333, 1.0, 0.2487], ["H", 0.1667, 0.1667, 0.2487], ["H", 0.3333, 0.5, 0.2487], ["H", 0.5, 0.8333, 0.2487], ["H", 0.6667, 0.6667, 0.2487], ["H", 0.6667, 0.1667, 0.2487], ["H", 0.8333, 0.5, 0.2487], ["H", 0.0, 0.8333, 0.2487], ["H", 1.0, 0.3333, 0.2487], ["Hf", 0.6797, 0.5694, 0.8132], ["O", 0.6722, 0.859, 0.6168], ["O", 0.8614, 0.2197, 0.8508], ["O", 0.1981, 0.8405, 0.6158], ["O", 0.4942, 0.4261, 0.7884], ["Hf", 0.6688, 0.1813, 0.6366], ["Hf", 0.8051, 0.3427, 0.9362], ["O", 0.4145, 0.1717, 0.9069], ["O", 0.5864, 0.0537, 0.8378], ["O", 0.7158, 0.3429, 0.8636], ["O", 0.3923, 0.1715, 0.8504], ["O", 0.9426, 0.8157, 0.8955], ["Sr", 0.9459, 0.6251, 0.8676], ["O", 0.7263, 0.3021, 0.7486], ["O", 0.9137, 0.1824, 0.7337], ["Sr", 0.925, 0.0957, 0.9288], ["Sr", 0.475, 0.2245, 0.7576], ["O", 0.2333, 0.3373, 0.8188], ["O", 0.5238, 0.4408, 0.8439], ["O", 0.714, 0.7189, 0.6668], ["O", 0.7892, 0.199, 0.9055], ["O", 0.473, 0.5516, 0.6167], ["Sr", 0.5376, 0.6792, 0.9288], ["Sr", 0.7276, 0.352, 0.7019], ["O", 0.7465, 0.9692, 0.7827], ["Hf", 0.3331, 0.9944, 0.6412], ["O", 0.5316, 0.4051, 0.6927], ["Sr", 0.1506, 0.318, 0.7213], ["O", 0.3653, 0.1593, 0.9619], ["O", 0.6874, 0.3475, 0.6172], ["O", 0.8303, 0.684, 0.6187], ["Hf", 0.4923, 0.3288, 0.9378], ["Sr", 0.3643, 0.5642, 0.7873], ["Hf", 0.1335, 0.1324, 0.6412], ["O", 0.7947, 0.6594, 0.7777], ["Hf", 0.8472, 0.8685, 0.8668], ["O", 0.9577, 0.4889, 0.9627], ["Sr", 0.9762, 0.1435, 0.8176], ["O", 0.3492, 0.6437, 0.8991], ["O", 0.7497, 0.9259, 0.8969], ["Hf", 0.7324, 0.2743, 0.8254], ["O", 0.5032, 0.0015, 0.6181], ["Hf", 0.3667, 0.2154, 0.6894], ["O", 0.9456, 0.4784, 0.9086], ["O", 0.5569, 0.2206, 0.8048], ["Hf", 0.9749, 0.3586, 0.8807], ["O", 0.2979, 0.1396, 0.6174], ["O", 0.4224, 0.7236, 0.8389], ["Hf", 0.763, 0.1429, 0.7585], ["Hf", 0.446, 0.9323, 0.7071], ["Hf", 0.3167, 0.7596, 0.8718], ["O", 0.1259, 0.5121, 0.7469], ["Hf", 0.1589, 0.6168, 0.7129], ["O", 0.2272, 0.2732, 0.6726], ["Sr", 0.1973, 0.0008, 0.8782], ["O", 0.0013, 0.9716, 0.6142], ["O", 0.4718, 0.4348, 0.903], ["O", 0.4451, 0.9041, 0.7939], ["O", 0.0349, 0.5187, 0.6187], ["O", 0.1638, 0.8153, 0.9607], ["Hf", 0.7248, 0.786, 0.7638], ["O", 0.8525, 0.2619, 0.7942], ["Hf", 0.6855, 0.0442, 0.8758], ["Sr", 0.7863, 0.9964, 0.6995], ["Sr", 0.0223, 0.6821, 0.6467], ["O", 0.7784, 0.2204, 0.6704], ["Sr", 0.3757, 0.9646, 0.9326], ["O", 0.0328, 0.0189, 0.9608], ["Sr", 0.0195, 0.3506, 0.6503], ["O", 0.4964, 0.1797, 0.6572], ["O", 0.9413, 0.0265, 0.6613], ["O", 0.7907, 0.6967, 0.8445], ["Sr", 0.9465, 0.787, 0.9429], ["O", 0.4907, 0.9363, 0.8888], ["O", 0.4874, 0.479, 0.9617], ["O", 0.2046, 0.0234, 0.6681], ["O", 0.3218, 0.8543, 0.6683], ["O", 0.2633, 0.1808, 0.7254], ["O", 0.3801, 0.7117, 0.9613], ["Sr", 0.6038, 0.4824, 0.6431], ["O", 0.7369, 0.9427, 0.8443], ["Sr", 0.9124, 0.4996, 0.7727], ["O", 0.8252, 0.1809, 0.6164], ["Sr", 0.0949, 0.9312, 0.7214], ["O", 0.8235, 0.1908, 0.9609], ["Hf", 0.3938, 0.0155, 0.8186], ["O", 0.2925, 0.0968, 0.796], ["O", 0.6516, 0.3269, 0.9638], ["Sr", 0.1693, 0.6159, 0.9327], ["O", 0.9831, 0.5589, 0.6926], ["O", 0.2555, 0.8697, 0.844], ["O", 0.8572, 0.8683, 0.7322], ["O", 0.6078, 0.0064, 0.7336], ["O", 0.0918, 0.2994, 0.8976], ["Hf", 0.538, 0.3246, 0.8779], ["Hf", 0.8189, 0.8505, 0.6375], ["O", 0.256, 0.8174, 0.725], ["Sr", 0.3141, 0.4611, 0.8688], ["O", 0.2613, 0.5466, 0.6924], ["Hf", 0.3774, 0.2834, 0.8169], ["O", 0.6696, 0.3864, 0.9151], ["O", 0.6077, 0.7095, 0.803], ["O", 0.5468, 0.8512, 0.686], ["O", 0.0192, 0.0177, 0.8527], ["O", 0.5403, 0.6736, 0.7478], ["O", 0.2009, 0.7967, 0.8998], ["O", 0.4593, 0.1173, 0.7098], ["Hf", 0.5811, 0.8714, 0.8164], ["O", 0.8054, 0.4802, 0.8161], ["Sr", 0.4472, 0.7453, 0.6428], ["Sr", 0.5233, 0.6226, 0.7016], ["O", 0.1183, 0.5383, 0.8625], ["O", 0.1366, 0.2828, 0.6171], ["O", 0.732, 0.804, 0.9627]]}, "definitions": "The barrier for holes is the channel's valence edge less the insulator's, and that for electrons is the insulator's conduction edge less the channel's. By our own rule, the glass's valence edge passes over one filled level for every 20 anions, which in oxides usually puts it 0.2 to 0.7 eV under the highest, and with nitrogen can put it further. Its conduction edge passes over up to as many empty levels that are spread over fewer than ten atoms.", "run_times": ["r²SCAN and HSE06 on the channel's crystal (4 atoms): 11 s on 16 vCPUs (Intel Xeon).", "melt, quench and vibrations of the glass with PET-MAD, 6 runs (100 atoms): 870 to 2,480 s each on 4 vCPUs (AMD EPYC, Intel Xeon).", "r²SCAN relaxation of the glass in the DFT code, 6 runs (100 atoms): 321 to 1,198 s each on 16 vCPUs (AMD EPYC, Intel Xeon).", "levels of the glass in the DFT code, once with HSE06 and twice with dielectric-dependent PBE0, 6 runs (100 atoms): 383 to 1,085 s each on 16 vCPUs (AMD EPYC, Intel Xeon).", "melt and quench of the insulator on the channel with PET-MAD, 10 runs (282 atoms): 1,141 to 1,370 s each on 16 vCPUs (AMD EPYC).", "r²SCAN relaxation of the stack in the DFT code, 10 runs (372 atoms): 499 to 1,784 s each on 16 vCPUs (Intel Xeon)."]}